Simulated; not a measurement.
{"formula": "Co6Sn5B2", "space_group": "P-62m", "property": "relaxed structure and formation energy", "method": {"name": "r²SCAN", "program": "dft", "known_error": "On alloys and other crystals with few anions or none in our tests, it missed measured formation enthalpies by 0.05 eV per atom and volumes by 1.5% on average. Its competing phases and elements may have used one too. Put on one zero, their energies agreed within 0.13 meV per atom in nine of ten, but about one magnetic run in fifty ended in another state."}, "notes": ["A learned potential took the relaxation's first steps, and DFT finished it. No distortion of lower symmetry was looked for, except any that an order of spins or orbitals brings, so the crystal may be unstable against one.", "The values with spin–orbit coupling rest on a further run, with no atom moved. All the others leave it out.", "The hull is built from a list of measured and predicted phases of these elements, in the same method. Most of those were relaxed by a learned potential and then loosely by DFT, which in a few left the potential's cell as it was.", "In our tests the cohesive energies of 22 transition metals missed by 0.4 eV per atom on average, and a compound carries its elements' errors in proportion.", "The states at the Fermi level are averaged over about 0.1 eV.", "A label such as Sn1 counts that element's sites, in the structure's order.", "Our list of phases has no other structure of this formula, so none was compared.", "r²SCAN puts the magnetic metals Cr, Fe and Co too low in energy beside many of their compounds, so one that has been made can seem unstable, most of all where that element is among its competing phases. In our tests, the formation energies of CoSb, Co₂P, Zr₂Co, HfCo₂, FeGe, FeSi and Cr₃Si lay about 0.1 to 0.2 eV per atom above measured ones, but those of Pt's alloys with Cr or Fe (CrPt₃, FePt, FePt₃ and Fe₃Pt) lay about as far below. r²SCAN puts grey tin, the reference for Sn, about 0.1 eV per atom too far below white tin, the metal (against the real difference in Mehl et al., arXiv:2010.07168). So a metal's formation energy can be about 0.1 eV too high for each Sn atom, as our fit to measured intermetallics also finds, with a wide scatter. That changes its energy above the hull only where elemental Sn is a competing phase."], "values": {"formation_energy_eV_per_atom": 0.001, "energy_above_hull_meV_per_atom": 89, "cohesive_energy_eV_per_atom": 4.39, "band_gap_eV": 0.0, "states_at_fermi_level_per_eV_per_atom": 0.31, "unenhanced_sommerfeld_coefficient_mJ_per_K2_per_mol_of_atoms": 0.72, "density_g_per_cm3": 8.92, "volume_Å3_per_atom": 13.87, "magnetic_order": "none", "formation_energy_with_spin_orbit_eV_per_atom": 0.002, "band_gap_with_spin_orbit_eV": 0.0, "states_at_fermi_level_with_spin_orbit_per_eV_per_atom": 0.31, "dimensions_of_bonding": 3, "is_polar": false, "nearest_neighbours_Å": {"Co–B": 2.0, "Sn–B": 2.57, "Co–Sn": 2.58}, "neighbours": {"Co": "2 B at 2.00 and 2.03 Å (81° apart), 4 Co (1 at 2.56 and 3 at 2.66 Å) and 5 Sn (1 at 2.58, 2 at 2.60 and 2 at 2.75 Å)", "Sn1": "6 Co at 2.75 Å and 6 Sn at 3.24 Å", "Sn2": "1 B at 2.57 Å, 6 Co (2 at 2.58 and 4 at 2.60 Å) and 8 Sn (4 at 3.24 and 4 at 3.32 Å)", "B1": "6 Co at 2.00 Å [BCo₆ trigonal prism]", "B2": "6 Co at 2.03 Å and 3 Sn at 2.57 Å"}, "lowest_mixture_of_other_formulas": [{"formula": "Sn", "share_of_atoms": 0.385}, {"formula": "CoB", "space_group": "Pnma", "share_of_atoms": 0.308, "formation_energy_eV_per_atom": -0.287, "structure_is_from": "the Materials Project"}, {"formula": "Co", "share_of_atoms": 0.308}], "energy_above_that_mixture_meV_per_atom": 89}, "structure": {"cell": {"a": 6.318, "c": 5.217}, "sites": [["Co", "6i", 0.2434, 0, 0.245], ["Sn", "2c", "1/3", "2/3", 0], ["Sn", "3g", 0.594, 0, 0.5], ["B", "1a", 0, 0, 0], ["B", "1b", 0, 0, 0.5]], "relaxed_in": "r²SCAN", "before_relaxation": {"source": "a guess, made by putting other elements into another crystal's structure, and relaxing or resizing it with learned potentials", "space_group": "P-62m", "cell": {"a": 6.331, "c": 5.219}, "sites": [["Co", "6i", 0.2436, 0, 0.2452], ["Sn", "2c", "1/3", "2/3", 0], ["Sn", "3g", 0.5941, 0, 0.5], ["B", "1a", 0, 0, 0], ["B", "1b", 0, 0, 0.5]]}}, "notes_on_the_results": {"notes": ["The formation energy is relative to ferromagnetic fcc Co (lower in r²SCAN than its usual form), grey Sn and α-rhombohedral B.", "The relaxed crystal is itself among the listed phases, one built by analogy with a form of Rh₆Sn₅B₂.", "No lower state came from starting with parallel or opposed spins."]}, "run_times": {"relaxation_and_ground_state": ["The learned potential PET-OMat, first guess at the structure, which DFT may not use (13 atoms): 12 s on 4 vCPUs (AMD EPYC).", "r²SCAN single point, 7 runs (13 atoms): from 15 s (252 k-points, light settings) to 37 s (252 k-points, spin-polarised, light settings) on 4 vCPUs (AMD EPYC), summing to 3.0 min.", "r²SCAN single point, 4 runs (spin-polarised, light settings): from 20 s to 25 s (both of those: 26 atoms, 144 k-points) on 16 vCPUs (AMD EPYC), summing to 92 s.", "r²SCAN relaxation (13 atoms, 252 k-points, 6 steps): 14 s on 16 vCPUs (AMD EPYC).", "r²SCAN single point with band energies (13 atoms, 392 k-points, bands at 136 k-points): 22 s on 16 vCPUs (AMD EPYC).", "r²SCAN single point with density of states (13 atoms, 150 k-points, 1,200-point k-mesh for the density of states): 26 s on 4 vCPUs (AMD EPYC).", "r²SCAN+SOC single point with density of states (13 atoms, 150 k-points, 1,200-point k-mesh for the density of states): 46 s on 16 vCPUs (AMD EPYC).", "Together these used 61 vCPU-minutes."]}}